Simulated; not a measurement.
{"material": "amorphous Be₀.₉Si₀.₁O₁.₁ on GaN", "family": "amorphous insulators on GaN and silicon carbide", "design": {"channel": "GaN", "host": "Be", "guest": "Si", "share": 0.1, "nitrogen": 0}, "what": "one cell of amorphous Be₀.₉Si₀.₁O₁.₁", "formula": "Be62O76Si7", "method": "Quenched from the melt with the learned potential PET-MAD, which also gave the vibrations, and relaxed with its cell in r²SCAN (our DFT code). The gap with vibrations is from one snapshot, so its difference from the gap at rest is noisy. A gap is at Γ. It passes over one filled level for every 20 anions, and up to as many empty ones that are spread over fewer than ten atoms. The optical permittivity is from r²SCAN in VASP.", "check_against_measurements": {"summary": "Barriers for holes were compared with 18 photoemission values from three groups, mostly of simple oxides on GaN. A change of insulator within one group's values was 0.63 eV off, against 1.03 eV for predicting no change, but among the metal oxides alone it was hardly better than predicting no change. Barriers for electrons failed the same check (1.6 eV off, no better than no change), and oxynitrides, the interface's own dipole and the other properties are unchecked.", "properties": {"barrier for holes": {"bar": "missed, with an error in a change of 0.63 eV, where 0.5 was allowed and predicting no change gives 1.03", "least_change_taken_as_resolved": "0.65 eV"}}, "failed": {"barrier for electrons": "an error in a change of 1.63 eV, against a bar of 0.50 and 1.60 for predicting no change"}}, "known_limit": "Against 12 measured cases on GaN and SiC, ten of this method's conduction edges were within about 0.8 eV, as often high as low. MgO's was about 3 eV too low, and that of an oxide of Al and Ti 1.5 eV too high. So a change in the barrier for electrons between insulators was no better than predicting none.", "caveats": ["By our own rule, a cell is partly crystallised if its cations' strongest Bragg peak is over half a perfect crystal's. Glassy ones have 0.15 to 0.4 of it, and some lie between.", "The hybrid's gaps of these glasses can miss those of real films by about 2 eV either way. Silica's is 9.9 eV against a measured 8.9 (Afanas'ev and Stesmans, 2000), and MgO's barriers on GaN are 2.3 eV for holes and 0.1 for electrons, against a measured 1.2 and 2.8 (Supardan and colleagues, 2019)."], "quench_ps": 15.0, "partly_crystallised": false, "density_g_cm3": 2.493, "optical_permittivity_zz": 2.65, "gap_ev": {"r2scan": 5.577, "hse06": 6.731, "dielectric_dependent_pbe0": 8.772, "dielectric_dependent_pbe0_with_vibrations": 8.424}, "cations": {"Be": {"anions_around": 3.597, "median_bond_angstrom": 1.602}, "Si": {"anions_around": 4.0, "median_bond_angstrom": 1.635}}, "largest_force_left_ev_angstrom": 0.038, "structure_from_learned_potential": {"lattice_angstrom": [[10.968, 0.0, 0.0], [0.0, 10.968, 0.0], [0.0, 0.0, 10.968]], "sites_fractional": [["O", 0.4073, 0.7456, 0.9916], ["O", 0.7171, 0.8118, 0.2769], ["O", 0.6056, 0.2283, 0.2444], ["Be", 0.6793, 0.8288, 0.5913], ["O", 0.5987, 0.8779, 0.0754], ["O", 0.9937, 0.3115, 0.0959], ["Be", 0.9286, 0.6541, 0.8415], ["Be", 0.8169, 0.8983, 0.2434], ["O", 0.1728, 0.881, 0.2672], ["Be", 0.272, 0.6749, 0.0076], ["Be", 0.1894, 0.3756, 0.2022], ["Be", 0.7395, 0.2067, 0.9202], ["Be", 0.6605, 0.7064, 0.3511], ["Si", 0.4007, 0.7457, 0.3954], ["Be", 0.4302, 0.0645, 0.1824], ["Be", 0.3107, 0.4161, 0.98], ["Be", 0.1326, 0.781, 0.7778], ["O", 0.7877, 0.3802, 0.1955], ["Be", 0.7686, 0.5592, 0.6739], ["Be", 0.3634, 0.7419, 0.6585], ["O", 0.0978, 0.8985, 0.0436], ["Be", 0.8584, 0.4182, 0.8454], ["O", 0.522, 0.4323, 0.4701], ["O", 0.9595, 0.5171, 0.865], ["Be", 0.0739, 0.4562, 0.8101], ["Be", 0.1555, 0.48, 0.5951], ["Be", 0.7414, 0.8185, 0.7702], ["Be", 0.0134, 0.5183, 0.261], ["O", 0.7899, 0.1349, 0.7786], ["Be", 0.5652, 0.6513, 0.5584], ["Be", 0.8623, 0.3498, 0.0752], ["O", 0.8141, 0.8513, 0.636], ["O", 0.3191, 0.0867, 0.2856], ["O", 0.4557, 0.4124, 0.7119], ["O", 0.2649, 0.2442, 0.7145], ["Be", 0.5036, 0.5404, 0.7484], ["Be", 0.8992, 0.0458, 0.0577], ["O", 0.1924, 0.1234, 0.965], ["Be", 0.8149, 0.5265, 0.265], ["O", 0.242, 0.0268, 0.5982], ["O", 0.3238, 0.548, 0.951], ["O", 0.9456, 0.7191, 0.9772], ["O", 0.8726, 0.6166, 0.5735], ["O", 0.3921, 0.8891, 0.6695], ["O", 0.6312, 0.2727, 0.6334], ["O", 0.1469, 0.2473, 0.2514], ["Be", 0.9992, 0.9211, 0.4288], ["O", 0.9256, 0.2173, 0.3317], ["Be", 0.5138, 0.9427, 0.7345], ["O", 0.4739, 0.9664, 0.8993], ["Be", 0.133, 0.7248, 0.543], ["O", 0.4274, 0.6879, 0.5314], ["O", 0.3746, 0.9356, 0.1318], ["Be", 0.0961, 0.3049, 0.999], ["Be", 0.9075, 0.0722, 0.2807], ["O", 0.6175, 0.5513, 0.6469], ["O", 0.2774, 0.4526, 0.5002], ["Be", 0.8724, 0.621, 0.0583], ["Be", 0.5026, 0.0975, 0.9389], ["O", 0.3788, 0.312, 0.913], ["O", 0.2138, 0.7725, 0.6491], ["O", 0.6501, 0.7385, 0.4939], ["O", 0.3479, 0.3177, 0.3266], ["Be", 0.2044, 0.7455, 0.2363], ["Be", 0.8988, 0.3621, 0.6194], ["O", 0.8126, 0.425, 0.7117], ["Be", 0.5078, 0.2837, 0.9847], ["Be", 0.6533, 0.3317, 0.1721], ["O", 0.2261, 0.3447, 0.0651], ["Be", 0.6487, 0.4538, 0.4023], ["O", 0.2793, 0.6751, 0.3431], ["O", 0.0209, 0.4155, 0.5854], ["O", 0.3947, 0.6464, 0.7633], ["Be", 0.9743, 0.524, 0.4972], ["O", 0.997, 0.7393, 0.7413], ["O", 0.543, 0.0053, 0.2663], ["Be", 0.2097, 0.5459, 0.3938], ["Si", 0.4582, 0.8799, 0.0231], ["O", 0.9504, 0.9184, 0.2991], ["Be", 0.6275, 0.4968, 0.0069], ["Be", 0.3033, 0.2088, 0.0033], ["O", 0.9927, 0.0815, 0.1616], ["Be", 0.8762, 0.8394, 0.9814], ["O", 0.6907, 0.5645, 0.3267], ["Be", 0.9444, 0.1728, 0.464], ["O", 0.1919, 0.1968, 0.4786], ["O", 0.0176, 0.807, 0.5139], ["O", 0.7708, 0.0458, 0.2756], ["O", 0.9247, 0.4732, 0.3646], ["Be", 0.5438, 0.1646, 0.5717], ["O", 0.7665, 0.0899, 0.004], ["O", 0.509, 0.7475, 0.2977], ["O", 0.4138, 0.2292, 0.5318], ["O", 0.1498, 0.489, 0.2729], ["Be", 0.0621, 0.9386, 0.1925], ["Si", 0.2506, 0.2032, 0.3432], ["Be", 0.2584, 0.5966, 0.8153], ["O", 0.9191, 0.5838, 0.1796], ["O", 0.8045, 0.3331, 0.9456], ["O", 0.1803, 0.6909, 0.1128], ["Si", 0.641, 0.1062, 0.3146], ["Be", 0.9036, 0.1557, 0.6912], ["Be", 0.7216, 0.247, 0.521], ["O", 0.592, 0.1997, 0.8897], ["O", 0.5653, 0.5663, 0.8898], ["Be", 0.6947, 0.6258, 0.892], ["Be", 0.2962, 0.9454, 0.2825], ["Be", 0.0962, 0.7511, 0.0126], ["Be", 0.6362, 0.1707, 0.7433], ["O", 0.8651, 0.2256, 0.571], ["O", 0.7816, 0.893, 0.8865], ["O", 0.1619, 0.9286, 0.8141], ["Be", 0.8472, 0.3446, 0.3362], ["Be", 0.8296, 0.0337, 0.8721], ["Be", 0.2894, 0.1801, 0.5915], ["Si", 0.3913, 0.3643, 0.4627], ["O", 0.3571, 0.889, 0.416], ["O", 0.4352, 0.1552, 0.055], ["Si", 0.92, 0.752, 0.6133], ["O", 0.0059, 0.0482, 0.4842], ["Be", 0.0171, 0.2191, 0.205], ["O", 0.7396, 0.353, 0.4299], ["Be", 0.5907, 0.862, 0.234], ["Be", 0.3451, 0.9448, 0.5436], ["O", 0.7797, 0.6679, 0.7913], ["Be", 0.5673, 0.4034, 0.6232], ["Be", 0.7177, 0.9461, 0.026], ["Si", 0.1128, 0.0022, 0.9357], ["O", 0.742, 0.5829, 0.0155], ["O", 0.1107, 0.5953, 0.4956], ["Be", 0.2511, 0.9267, 0.7028], ["O", 0.5764, 0.3827, 0.063], ["Be", 0.438, 0.6363, 0.9043], ["O", 0.6121, 0.8389, 0.7156], ["Be", 0.3651, 0.325, 0.7692], ["O", 0.0866, 0.3246, 0.8606], ["Be", 0.134, 0.2322, 0.7646], ["O", 0.9673, 0.0377, 0.9221], ["O", 0.5456, 0.0745, 0.685], ["O", 0.0458, 0.1469, 0.6937], ["O", 0.6416, 0.129, 0.4625], ["O", 0.18, 0.7063, 0.8901], ["O", 0.8417, 0.9079, 0.0964], ["O", 0.1806, 0.5111, 0.7355], ["Be", 0.1104, 0.0931, 0.5707]]}, "structure_after_r2scan": {"lattice_angstrom": [[10.996, -0.015, 0.119], [-0.015, 11.007, -0.105], [0.119, -0.105, 10.851]], "sites_fractional": [["O", 0.4023, 0.747, 0.9924], ["O", 0.7164, 0.8076, 0.27], ["O", 0.611, 0.2258, 0.242], ["Be", 0.6815, 0.8304, 0.5891], ["O", 0.5972, 0.8758, 0.0717], ["O", 0.9958, 0.3041, 0.0971], ["Be", 0.9274, 0.6549, 0.8397], ["Be", 0.8167, 0.8952, 0.2425], ["O", 0.1707, 0.8843, 0.2727], ["Be", 0.2667, 0.6762, 0.0083], ["Be", 0.1873, 0.3722, 0.2022], ["Be", 0.7405, 0.2058, 0.9219], ["Be", 0.661, 0.7042, 0.3467], ["Si", 0.4009, 0.7447, 0.3922], ["Be", 0.4313, 0.0652, 0.1856], ["Be", 0.3105, 0.4168, 0.9811], ["Be", 0.1326, 0.781, 0.7765], ["O", 0.7894, 0.3782, 0.1963], ["Be", 0.7676, 0.561, 0.6731], ["Be", 0.3636, 0.7422, 0.6572], ["O", 0.0981, 0.9007, 0.044], ["Be", 0.856, 0.4198, 0.8468], ["O", 0.5235, 0.43, 0.4693], ["O", 0.9568, 0.5188, 0.8677], ["Be", 0.0731, 0.4564, 0.8156], ["Be", 0.1525, 0.4796, 0.5944], ["Be", 0.7404, 0.8195, 0.7691], ["Be", 0.0147, 0.5185, 0.2569], ["O", 0.79, 0.133, 0.7795], ["Be", 0.5658, 0.6537, 0.5567], ["Be", 0.8665, 0.3457, 0.0754], ["O", 0.8158, 0.8509, 0.6336], ["O", 0.3206, 0.0863, 0.2908], ["O", 0.4537, 0.4145, 0.7118], ["O", 0.2664, 0.2422, 0.7179], ["Be", 0.5026, 0.5424, 0.7471], ["Be", 0.8972, 0.0462, 0.0614], ["O", 0.1868, 0.1291, 0.9692], ["Be", 0.8165, 0.5233, 0.2626], ["O", 0.244, 0.0267, 0.5951], ["O", 0.3193, 0.5485, 0.9511], ["O", 0.944, 0.7218, 0.9766], ["O", 0.8729, 0.6172, 0.571], ["O", 0.3924, 0.8899, 0.6682], ["O", 0.6303, 0.2736, 0.6375], ["O", 0.1477, 0.2446, 0.2533], ["Be", 0.0072, 0.9177, 0.4226], ["O", 0.9254, 0.2179, 0.3339], ["Be", 0.5127, 0.944, 0.734], ["O", 0.4721, 0.9675, 0.9006], ["Be", 0.1364, 0.7244, 0.54], ["O", 0.4283, 0.6873, 0.5279], ["O", 0.3738, 0.9359, 0.1353], ["Be", 0.0993, 0.2915, 0.9976], ["Be", 0.9084, 0.0691, 0.2862], ["O", 0.6169, 0.5541, 0.6445], ["O", 0.278, 0.4535, 0.4992], ["Be", 0.8723, 0.6201, 0.0553], ["Be", 0.5014, 0.0986, 0.9412], ["O", 0.3827, 0.3127, 0.9146], ["O", 0.2152, 0.7718, 0.6473], ["O", 0.6501, 0.7406, 0.4907], ["O", 0.3499, 0.3162, 0.3259], ["Be", 0.2004, 0.748, 0.2398], ["Be", 0.896, 0.3635, 0.6179], ["O", 0.81, 0.4284, 0.7131], ["Be", 0.5091, 0.2864, 0.9872], ["Be", 0.6551, 0.3323, 0.1724], ["O", 0.2276, 0.342, 0.0657], ["Be", 0.6519, 0.454, 0.4048], ["O", 0.2769, 0.6771, 0.343], ["O", 0.0188, 0.4143, 0.5821], ["O", 0.3941, 0.6471, 0.7623], ["Be", 0.9747, 0.5233, 0.4955], ["O", 0.997, 0.7397, 0.7392], ["O", 0.5452, 0.0047, 0.2649], ["Be", 0.2099, 0.5448, 0.3922], ["Si", 0.4568, 0.8796, 0.0229], ["O", 0.9489, 0.9108, 0.2967], ["Be", 0.6239, 0.5012, 0.0108], ["Be", 0.3032, 0.2109, 0.008], ["O", 0.9931, 0.0783, 0.1652], ["Be", 0.8743, 0.8405, 0.979], ["O", 0.6917, 0.5623, 0.326], ["Be", 0.9487, 0.1743, 0.4649], ["O", 0.1921, 0.2001, 0.4826], ["O", 0.0225, 0.8068, 0.5112], ["O", 0.7727, 0.0426, 0.2808], ["O", 0.9262, 0.4737, 0.362], ["Be", 0.5428, 0.1662, 0.5731], ["O", 0.7656, 0.091, 0.0073], ["O", 0.5093, 0.7431, 0.2919], ["O", 0.4146, 0.2304, 0.5318], ["O", 0.1505, 0.4883, 0.2707], ["Be", 0.0614, 0.9373, 0.1927], ["Si", 0.251, 0.2043, 0.3446], ["Be", 0.2568, 0.5963, 0.8135], ["O", 0.9209, 0.58, 0.1745], ["O", 0.8078, 0.3308, 0.9462], ["O", 0.1735, 0.6944, 0.1148], ["Si", 0.6426, 0.1054, 0.314], ["Be", 0.9037, 0.1554, 0.6912], ["Be", 0.7223, 0.2472, 0.5233], ["O", 0.5932, 0.1993, 0.8933], ["O", 0.5624, 0.5688, 0.8923], ["Be", 0.6922, 0.6282, 0.8939], ["Be", 0.2972, 0.9453, 0.2818], ["Be", 0.0928, 0.7532, 0.0125], ["Be", 0.6354, 0.1704, 0.745], ["O", 0.8648, 0.2244, 0.5728], ["O", 0.7821, 0.8946, 0.8849], ["O", 0.1629, 0.93, 0.8143], ["Be", 0.8492, 0.345, 0.3381], ["Be", 0.8306, 0.0343, 0.873], ["Be", 0.2908, 0.1799, 0.5917], ["Si", 0.3922, 0.3643, 0.4631], ["O", 0.3604, 0.8881, 0.4131], ["O", 0.4325, 0.1562, 0.059], ["Si", 0.9221, 0.7521, 0.6103], ["O", 0.0108, 0.0485, 0.4761], ["Be", 0.0175, 0.216, 0.2078], ["O", 0.7431, 0.3563, 0.4369], ["Be", 0.591, 0.8584, 0.2306], ["Be", 0.3495, 0.9457, 0.5416], ["O", 0.7781, 0.6698, 0.7917], ["Be", 0.5669, 0.4028, 0.6227], ["Be", 0.7167, 0.9469, 0.0259], ["Si", 0.1115, 0.0046, 0.937], ["O", 0.7396, 0.5847, 0.0163], ["O", 0.1106, 0.594, 0.496], ["Be", 0.2513, 0.928, 0.7004], ["O", 0.576, 0.3856, 0.0671], ["Be", 0.4344, 0.6364, 0.9056], ["O", 0.6122, 0.841, 0.7151], ["Be", 0.367, 0.324, 0.7703], ["O", 0.0852, 0.3248, 0.8613], ["Be", 0.133, 0.2327, 0.763], ["O", 0.9672, 0.0384, 0.9231], ["O", 0.543, 0.076, 0.6863], ["O", 0.0455, 0.1462, 0.6918], ["O", 0.6406, 0.1322, 0.4627], ["O", 0.1781, 0.7074, 0.8892], ["O", 0.8396, 0.91, 0.0952], ["O", 0.1778, 0.5103, 0.7358], ["Be", 0.1129, 0.0929, 0.567]]}, "run_times": ["r²SCAN and HSE06 on the channel's crystal in our DFT code (4 atoms): 11 s on 16 vCPUs (Intel Xeon).", "melt, quench and vibrations of the glass with PET-MAD, 6 runs (145 atoms): 2,583 to 5,007 s each on 4 vCPUs (AMD EPYC).", "r²SCAN relaxation of the glass in our DFT code, 6 runs (145 atoms): 66 to 202 s each on 16 vCPUs (AMD EPYC).", "levels of the glass in our DFT code, once with HSE06 and twice with dielectric-dependent PBE0, 6 runs (145 atoms): 202 to 421 s each on 16 vCPUs (AMD EPYC, Intel Xeon).", "melt and quench of the insulator on the channel with PET-MAD, 10 runs (330 atoms): 1,390 to 1,966 s each on 16 vCPUs (AMD EPYC).", "r²SCAN relaxation of the stack in our DFT code, 10 runs (420 atoms): 330 to 718 s each on 16 vCPUs (AMD EPYC, Intel Xeon)."]}